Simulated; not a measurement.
{"formula": "Li3TaO4", "space_group": "C2/m", "property": "Bader charges", "method": {"name": "r²SCAN, with Bader's analysis of the density", "program": "our DFT code", "known_error": "In our tests on over 100 crystals, our DFT code's and VASP's mean charges of an element differed by 0.01 e in the median, and by about 0.3 e at most, in perchlorates, where our DFT code's match a calculation with all the electrons."}, "notes": ["Sites are numbered by element in the order of the structure's list, and are given only where an element's atoms differ by 0.05 e or more.", "A Bader charge is not an oxidation state: in a salt it's usually smaller, and in an alloy it also counts how the atoms share the space.", "Our own script averages the atoms' charges, and gives any maximum of the density on a bond between two like atoms of a non-metal or metalloid to those atoms.", "The values leave out spin–orbit coupling.", "The remaining notes are on the crystal's structure and ground state.", "In a wide-gap oxide of Ti, V, Nb, Ta, Mo or W, the gap in r²SCAN is typically 0 to 15% below the measured edge of absorption, by our tests."], "caution": "The crystal's structure or ground state is in some doubt; see the notes after the results.", "structure": {"cell": {"a": 9.82, "b": 3.041, "c": 5.113, "beta": 102.5}, "sites": [["Li", "2a", 0, 0, 0], ["Li", "4i", 0.2486, 0, 0.7925], ["Ta", "2d", 0, 0.5, 0.5], ["O", "4i", 0.1119, 0, 0.3907], ["O", "4i", 0.38, 0, 0.1451]], "relaxed_in": "r²SCAN", "starting_structure": "a calculated one from the Open Quantum Materials Database"}, "values": {"mean_charges_e": {"Li": 0.9, "Ta": 2.95, "O": -1.41}, "charges_of_unlike_sites_e": {"O1": -1.38, "O2": -1.45}, "mean_basin_volumes_Å3": {"Li": 3.0, "Ta": 8.9, "O": 14.2}}, "ground_state": {"method": "r²SCAN", "program": "our DFT code", "energy_above_hull_meV_per_atom": 60, "magnetic_order": "none"}, "notes_on_the_results": {"notes": ["The remaining notes are on the crystal's structure and ground state.", "The crystal lies 60 meV per atom above another structure of this formula, a measured one (COD 2202041) in space group C2/c."]}, "run_times": {"this_property": ["Our DFT code, r²SCAN single point with Bader charges (8 atoms, 540 k-points): 12 s on 4 vCPUs (AMD EPYC)."]}}